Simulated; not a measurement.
{"formula": "Ca2YMoO6", "space_group": "P2_1/c", "property": "magnetic ordering temperature, exchange couplings and magnons", "method": {"name": "r²SCAN+U (U = 2.7 eV on Mo) fit to collinear orders' energies, with a classical Monte Carlo", "program": "The DFT code and UppASD 6.0.2", "known_error": "On oxides and fluorides with a U it was mostly too low, and came within a quarter of the measured ordering temperature for 7 of 9 in our first test but only 1 of 11 in a second, where it gave 0.1 to 2 times the measured one, and it was far too high for a ferromagnetic iodide."}, "notes": ["These values belong to the calculated collinear order, which may well not be the real one, and another order would have others.", "The couplings are from the energies of collinear orders, with the relaxed crystal held. 17 runs were made, in cells of up to 40 atoms. The k-meshes have 36 to 72 points.", "The Curie–Weiss temperature is much rougher than an ordering temperature, and can have the wrong sign where couplings compete.", "A coupling's neighbours are the number of such pairs that an atom of its first site has, on average.", "With the same couplings, quantum spins S would have mean-field and Curie–Weiss temperatures (S + 1)/S times as large as these classical ones.", "With a U the couplings and magnons may still be too strong. Classical spins order too low, which can hide that in the temperature.", "The remaining notes are on the crystal's structure and ground state.", "The gap in r²SCAN+U may be too narrow, but a U on Mo or W can also open a gap in a crystal that is really a metal.", "r²SCAN+U can choose the wrong magnetic order, or give one to a crystal that really has none.", "A U can give moments to a compound with one d electron that really has none, as it does the metal SrVO₃, and VO₂, whose ions really pair."], "caution": "Some of these results are doubtful; see the notes after them.", "structure": {"cell": {"a": 5.547, "b": 5.792, "c": 9.839, "beta": 125.08}, "sites": [["Ca", "4e", 0.2385, 0.0566, 0.7499], ["Y", "2a", 0, 0, 0], ["Mo", "2d", 0.5, 0, 0.5], ["O", "4e", 0.1656, 0.1762, 0.4492], ["O", "4e", 0.2564, 0.7099, 0.4354], ["O", "4e", 0.377, 0.0494, 0.2652]], "relaxed_in": "r²SCAN+U (U = 2.7 eV on Mo)", "starting_structure": "a calculated one from the Alexandria database"}, "values": {"curie_temperature_K": null, "mean_field_temperature_K": 12, "curie_weiss_temperature_K": 12, "model_keeps_the_order": true, "magnon_bandwidth_meV": 19, "mean_spins_with_what_they_induce_μB": {"Mo": 1.0}, "chief_couplings": [{"pair": "Mo–Mo", "distance_Å": 5.66, "neighbours": 4, "J_meV": 0.77}, {"pair": "Mo–Mo", "distance_Å": 5.71, "neighbours": 4, "J_meV": 0.4}, {"pair": "Mo–Mo", "distance_Å": 5.79, "neighbours": 2, "J_meV": -0.05}, {"pair": "Mo–Mo", "distance_Å": 8.02, "neighbours": 2, "J_meV": -0.48}, {"pair": "Mo–Mo", "distance_Å": 8.05, "neighbours": 2, "J_meV": -0.3}]}, "ground_state": {"method": "r²SCAN+U", "program": "dft", "energy_above_hull_meV_per_atom": 30, "magnetic_order": "ferromagnetic", "kind_of_order_is_decided_in_this_method": false}, "notes_on_the_results": {"notes": ["They are fitted to E = −Σ J e·e over pairs of unit vectors, so a positive J favours parallel spins. There are 6 couplings, out to 8.1 Å, which take in those of longer bonds. Of the couplings, 1 is too small to tell from none, and taken as none. The fit misses the energies by 0.02 meV per spin, where those energies span 4.7 meV per spin.", "All of one atom's couplings add up to: Mo +3.05 meV.", "This order isn't quite stable in the model, but cooling it in UppASD finds nothing that is lower by a thousandth of its energy.", "In a classical Monte Carlo (UppASD) it orders at 5.9 K, against 12 K in mean field. In one direction the order has next to no stiffness, so the Monte Carlo's figure depends much on the shape of the sample that was simulated, and isn't given as a value.", "The magnons are from linear spin-wave theory without anisotropy, and the long waves depend too much on distant couplings to be settled.", "The remaining notes are on the crystal's structure and ground state.", "The magnetic order is undecided, since the lowest states are too close to rank with confidence.", "The gap depends on the order: in r²SCAN+U and on the same k-points, another state, with opposed spins and no net moment, has a gap that is 0.39 eV wider."]}, "run_times": {"this_property": ["r²SCAN+U single point, 17 runs (spin-polarised): from 19 s (20 atoms, 72 k-points) to 82 s (40 atoms, 36 k-points) on 16 vCPUs (AMD EPYC), summing to 11 min.", "UppASD, classical Heisenberg Monte Carlo temperature scan with the model's ground state and spin waves (2 spins and 14 couplings per cell, supercells of some thousands of spins): 41 s on 16 vCPUs (AMD EPYC).", "Together these used 3.2 vCPU-hours."]}}